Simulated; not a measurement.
{"formula": "Cs2ZrF6", "space_group": "P-3m1", "property": "electric field gradients and quadrupole couplings", "method": {"name": "r²SCAN", "program": "dft", "known_error": "In our tests on 74 crystals, 83 quadrupole couplings of various elements lay typically 10% from the measured ones, and within 25% four times in five, though small ones can be far off."}, "notes": ["The gradients are for atoms at rest. Vzz is the tensor's principal value of largest size. A coupling is the size of eQVzz/h, for the isotope's tabulated quadrupole moment Q (Stone, IAEA, INDC(NDS)-0833, 2021).", "The remaining notes are on the crystal's structure and ground state.", "The gap of a halide in r²SCAN is typically 25 to 35% too narrow, by our tests."], "caution": "The crystal's structure or ground state is in some doubt; see the notes after the results.", "structure": {"cell": {"a": 6.4, "c": 4.977}, "sites": [["Cs", "2d", "1/3", "2/3", 0.3023], ["Zr", "1a", 0, 0, 0], ["F", "6i", 0.1521, 0.8479, 0.7771]], "relaxed_in": "r²SCAN", "starting_structure": "a measured one from the Crystallography Open Database"}, "values": {"sites": {"Cs": {"Vzz_1e21_V_per_m2": -1.11, "asymmetry": 0.0, "Vzz_axis": "along c", "isotope": "133Cs", "quadrupole_coupling_size_MHz": 0.092, "highest_NQR_line_MHz": 0.02}, "Zr": {"Vzz_1e21_V_per_m2": 4.25, "asymmetry": 0.0, "isotope": "91Zr", "quadrupole_coupling_size_MHz": 18.1, "highest_NQR_line_MHz": 5.42}, "F": {"Vzz_1e21_V_per_m2": 2.06, "asymmetry": 0.3}}}, "ground_state": {"method": "r²SCAN", "program": "dft", "energy_above_hull_meV_per_atom": 0, "magnetic_order": "none"}, "notes_on_the_results": {"notes": ["The remaining notes are on the crystal's structure and ground state.", "Learned potentials relaxed some other structures of this formula and put them higher, and DFT didn't calculate them, so one may still be lower."]}, "run_times": {"this_property": ["r²SCAN single point with electric field gradients (9 atoms, 243 k-points): 7 s on 4 vCPUs (AMD EPYC)."]}}